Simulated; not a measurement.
{"formula": "Mg", "space_group": "P6_3/mmc", "property": "the elastic constants, and the bulk, shear and Young's moduli, in a hybrid", "method": {"name": "small strains in a hybrid, starting from the crystal as relaxed in PBE0", "program": "dft", "run_in": "PBE0", "as_run": ["The DFT code strained the relaxed crystal in PBE0. Its stresses are corrected for a coarse k-mesh by runs of r²SCAN. r²SCAN has next to no gap there, so that correction is rough. With unscreened exchange a metal's shear constants may be further off."], "in_general": "The crystal is strained slightly along each independent direction, in the hybrid that relaxed it and its own magnetic order. Each cell's atoms are relaxed on a coarse k-mesh, and r²SCAN's change of stress on a fine one corrects for that, except in a magnetic or correlated insulator, or where a strain nearly closes r²SCAN's gap. The moduli are Hill's means at 0 K. The DFT code relaxes the crystal and each strained cell's atoms, and gives the stresses. Our own scripts combine them and fit the constants."}, "caution": "Some of these results are doubtful; see the notes after them.", "structure": {"cell": {"a": 3.197, "c": 5.13}, "sites": [["Mg", "2c", "1/3", "2/3", 0.25]], "relaxed_in": "PBE0", "starting_structure": "a measured one from the Crystallography Open Database"}, "values": {"bulk_modulus_in_GPa": 38, "shear_modulus_in_GPa": 25, "Young's_modulus_in_GPa": 62}, "notes_on_the_results": {"notes": ["The DFT code strained the relaxed crystal in PBE0. Its stresses are corrected for a coarse k-mesh by runs of r²SCAN. r²SCAN has next to no gap there, so that correction is rough. With unscreened exchange a metal's shear constants may be further off.", "Elastic constants in GPa (atoms relaxed under strains of about 2%, x along a and y in the plane of a and b): C₁₁ = 69.9, C₁₂ = 23.7, C₁₃ = 20.7, C₃₃ = 76.3, C₄₄ = 25.9.", "A polycrystal, by Hill's mean: bulk modulus 38.5 GPa, shear modulus 25.0 GPa, Young's modulus 61.7 GPa, Poisson's ratio 0.23.", "With 1,764 k-points on the coarse mesh in place of 1,152, the bulk and shear moduli are 38.3 and 22.9 GPa, and single strains' stiffnesses move by up to 18%.", "Held at the hybrid's lattice and not its own, and with its atoms relaxed, r²SCAN gives a bulk modulus of 38.9 GPa and a shear modulus of 21.8 GPa."], "on_the_method": {"caveats": ["With 1,764 k-points on the coarse mesh in place of 1,152, the bulk and shear moduli are 38.3 and 22.9 GPa, and single strains' stiffnesses move by up to 18%."]}}, "run_times": {"this_calculation": ["r²SCAN relaxation in a fixed cell for the elastic constants, 5 runs (2 atoms, 10,816 k-points): from 3 s (1 step) to 25 s (3 steps) on 16 vCPUs (AMD EPYC), summing to 58 s.", "PBE0 relaxation in a fixed cell for the elastic constants, 4 runs (2 atoms, 1,152 k-points): from 15 s (1 step) to 68 s (2 steps) on 16 vCPUs (AMD EPYC), summing to 3.0 min.", "r²SCAN single point for the elastic constants, 10 runs (2 atoms): from 1 s (1,152 k-points) to 7 s (1,764 k-points) on 4 vCPUs, summing to 35 s.", "r²SCAN single point for the elastic constants, 2 runs (2 atoms, 10,816 k-points): 9 s each on 16 vCPUs (AMD EPYC).", "PBE0 single point for the elastic constants, 4 runs (2 atoms, 1,764 k-points): 22 to 82 s each on 16 vCPUs, summing to 3.4 min.", "Together these used 2.1 vCPU-hours."]}}